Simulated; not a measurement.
{"formula": "Y2Pd4Al3", "space_group": "Cmce", "property": "relaxed structure and formation energy", "method": {"name": "r²SCAN", "program": "dft", "known_error": "On alloys and other crystals with few anions or none in our tests, it missed measured formation enthalpies by 0.05 eV per atom and volumes by 1.5% on average. Its competing phases and elements may have used any of our builds. Put on one zero, their energies agreed within 0.13 meV per atom in nine of ten, but about one magnetic run in fifty ended in another state."}, "notes": ["A learned potential took the relaxation's first steps, and DFT finished it. No distortion of lower symmetry was looked for, except any that an order of spins or orbitals brings, so the crystal may be unstable against one.", "The hull is built from a list of measured and predicted phases of these elements, in the same method. Most of those were relaxed by a learned potential and then loosely by DFT, which in a few left the potential's cell as it was.", "In our tests the cohesive energies of 22 transition metals missed by 0.4 eV per atom on average, and a compound carries its elements' errors in proportion.", "The states at the Fermi level are averaged over about 0.1 eV.", "A label such as Pd1 counts that element's sites, in the structure's order.", "The formation energy is relative to hcp Y (ferromagnetic in r²SCAN, unlike the real metal; the moments lower that metal by about 40 meV per Y atom), fcc Pd (ferromagnetic in r²SCAN, unlike the real metal; the moments lower that metal by about 10 meV per Pd atom) and fcc Al.", "Our list of phases has no other structure of this formula, so none was compared."], "structure": {"cell": {"a": 5.562, "b": 15.29, "c": 7.571}, "sites": [["Y", "8f", 0, 0.1078, 0.4143], ["Pd", "8e", 0.25, 0.4371, 0.25], ["Pd", "8f", 0, 0.1829, 0.0203], ["Al", "4a", 0, 0, 0], ["Al", "8e", 0.25, 0.2703, 0.25]], "relaxed_in": "r²SCAN", "before_relaxation": {"source": "a calculated one from the Alexandria database", "space_group": "Cmce", "cell": {"a": 5.592, "b": 15.305, "c": 7.661}, "sites": [["Y", "8f", 0, 0.1081, 0.4125], ["Pd", "8e", 0.25, 0.4388, 0.25], ["Pd", "8f", 0, 0.1835, 0.0212], ["Al", "4a", 0, 0, 0], ["Al", "8e", 0.25, 0.2712, 0.25]]}}, "values": {"formation_energy_eV_per_atom": -0.942, "energy_above_hull_meV_per_atom": 6, "cohesive_energy_eV_per_atom": 4.88, "band_gap_eV": 0.0, "states_at_fermi_level_per_eV_per_atom": 0.49, "unenhanced_sommerfeld_coefficient_mJ_per_K2_per_mol_of_atoms": 1.16, "density_g_per_cm3": 7.06, "volume_Å3_per_atom": 17.88, "magnetic_order": "none", "dimensions_of_bonding": 3, "is_polar": false, "nearest_neighbours_Å": {"Pd–Al": 2.54, "Y–Pd": 2.98}, "neighbours": {"Y": "8 Pd at 2.98 to 3.30 Å, 7 Al at 3.11 to 3.54 Å and 3 Y (1 at 3.54 and 2 at 3.73 Å)", "Pd1": "3 Al (2 at 2.54 and 1 at 2.55 Å), 4 Pd (2 at 2.78 and 2 at 3.08 Å) and 4 Y (2 at 2.98 and 2 at 3.21 Å)", "Pd2": "5 Al (2 at 2.58, 2 at 2.60 and 1 at 2.80 Å), 4 Y (2 at 3.05, 1 at 3.20 and 1 at 3.30 Å) and 2 Pd at 3.08 Å", "Al1": "6 Pd (4 at 2.54 and 2 at 2.80 Å) and 6 Y (4 at 3.30 and 2 at 3.54 Å) [icosahedron]", "Al2": "5 Pd (1 at 2.55, 2 at 2.58 and 2 at 2.60 Å), 2 Al at 2.78 Å and 4 Y (2 at 3.11 and 2 at 3.45 Å)"}, "lowest_mixture_of_other_formulas": [{"formula": "YPd3Al2", "space_group": "P6_3/mmc", "share_of_atoms": 0.667, "formation_energy_eV_per_atom": -0.964, "structure_is_from": "OQMD"}, {"formula": "YPdAl", "space_group": "Pnma", "share_of_atoms": 0.333, "formation_energy_eV_per_atom": -0.916, "structure_is_from": "the Materials Project"}], "energy_above_that_mixture_meV_per_atom": 6}, "notes_on_the_results": {"notes": ["The relaxed crystal is itself among the listed phases, one from Alexandria.", "No lower state came from starting with parallel or opposed spins."]}, "run_times": {"relaxation_and_ground_state": ["The learned potential PET-MAD, first guess at the structure, which DFT may not use (18 atoms): 17 s on 4 vCPUs (AMD EPYC).", "r²SCAN single point, 2 runs (18 atoms): 18 s (120 k-points, light settings) and 24 s (36 k-points, spin-polarised) on 4 vCPUs (AMD EPYC).", "r²SCAN single point, 9 runs: from 10 s (18 atoms, 120 k-points, spin-polarised, light settings) to 28 s (36 atoms, 60 k-points, spin-polarised, light settings) on 16 vCPUs (AMD EPYC), summing to 2.3 min.", "r²SCAN relaxation (18 atoms, 144 k-points, 5 steps): 13 s on 16 vCPUs (AMD EPYC).", "r²SCAN single point with band energies (18 atoms, 144 k-points, bands at 134 k-points): 22 s on 16 vCPUs (AMD EPYC).", "Together these used 51 vCPU-minutes."]}}